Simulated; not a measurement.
{"formula": "HfTi3Pd2", "space_group": "P4mm", "property": "plasma frequency and Fermi velocity", "method": {"name": "r²SCAN", "program": "The DFT code and BoltzTraP2 26.3.1", "known_error": "In our tests on 28 metals, its plasma frequencies missed the measured ones by 13% in the median and were mostly too high, most of all in the magnets Fe and FeSn, at 1.7 and 2.6 times the measured."}, "notes": ["BoltzTraP2 interpolated the bands from 207 irreducible k-points. The sums over the Fermi surface are at 300 K, without spin–orbit coupling. The plasma frequency is Drude's, unscreened. All electrons are taken to have one mean free path λ, which isn't calculated. Correlations that make electrons heavier are left out."], "values": {"plasma_frequency_eV": 4.23, "rms_fermi_velocity_1e5_m_per_s": 4.34, "resistivity_times_mean_free_path_1e-16_ohm_m2": 12.5, "lowest_plasma_frequency_eV": 3.47, "highest_plasma_frequency_eV": 4.56, "resistivity_times_mean_free_path_along_best_axis_1e-16_ohm_m2": 10.9, "resistivity_times_mean_free_path_along_worst_axis_1e-16_ohm_m2": 17.5}, "structure": {"cell": {"a": 3.134, "c": 10.247}, "sites": [["Hf", "1a", 0, 0, 0], ["Ti", "1a", 0, 0, 0.3346], ["Ti", "1b", 0.5, 0.5, 0.4994], ["Ti", "1b", 0.5, 0.5, 0.8144], ["Pd", "1a", 0, 0, 0.6562], ["Pd", "1b", 0.5, 0.5, 0.1803]], "relaxed_in": "r²SCAN", "starting_structure": "a calculated one from the Open Quantum Materials Database"}, "ground_state": {"method": "r²SCAN", "program": "dft", "energy_above_hull_meV_per_atom": 13, "magnetic_order": "none"}, "notes_on_the_results": {"notes": ["The plasma frequency is 4.56 eV in the ab plane and 3.47 along c, with a root mean square of 4.23. On their own k-mesh, these sums have 0.61 states per eV and atom at the Fermi level.", "The resistivity times λ is 10.9 × 10⁻¹⁶ Ω m² in the ab plane and 17.5 along c, with a harmonic mean of 12.5."]}, "run_times": {"this_property": ["r²SCAN single point with band energies, 3 runs (6 atoms, 486 k-points): from 15 s (bands at 84 k-points) to 42 s (bands at 320 k-points) on 4 vCPUs (AMD EPYC), summing to 82 s.", "BoltzTraP2, band interpolation and Boltzmann transport, 2 runs (6 atoms, 6 bands): 4 s (84 irreducible k-points) and 4 s (207 irreducible k-points) on 4 vCPUs (AMD EPYC).", "Together these used 6.0 vCPU-minutes."]}}